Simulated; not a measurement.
{"series": "on amorphous SiO₂ with 4.1 OH per nm²: first AlL₃ binds at O–H and loses L as HL; and in this step the grafted group loses L as HL to another O–H", "what_changes": "the ligand L", "about": "These values are gathered from the members' own records, and the series may have further members that aren't given here. A pair of members is compared in the methods that have both. The methods disagree on it if two put it in opposite orders, each by more than any stated margin, and it's otherwise too close to tell if one is within that margin. Signs are counted likewise. A percentage is null where the mean size is within the margin. Agreement between methods doesn't show that they're right.", "quantities": [{"quantity": "the barrier from the lowest earlier minimum on the surface to the saddle, in eV", "methods_and_checks": [{"for": ["NMe₂", "acac"], "about": "Plane-wave PAW DFT on slabs in VASP 6.6.1, with no zero-point terms. A learned potential proposed the structures, r²SCAN+rVV10 converged them, and any other method is a single point on those. This sort of step missed our check against measurements. Against 4 measured apparent activation energies, of silanes with silica's OH and of water with Al–CH₃, with zero-point terms added, r²SCAN+rVV10 was off by 0.27 eV on average (31% of their mean size), and too low in 2. On the same structures the error was 0.26 eV (30%) in HSE06-D3(BJ), 0.28 eV (33%) in rev-vdW-DF2, 0.48 eV (56%) in RPBE. Of 5 differences over 0.3 eV between those cases, r²SCAN+rVV10 had the right sign in 3, and was off by 0.45 eV (55%) on average. One reference was measured in supercritical CO₂, and one is our slope through two measured rates. No barrier of a metal precursor, or on a nitride, was checked. As a rough test of energies, one molecule's ligand exchanges in r²SCAN+rVV10 released this share of a whole cycle's measured heat, which includes the film's condensation: 72% for Al₂O₃. These checks, and any counts of repeated searches, are from calculations in our DFT code, another code. On our DFT code's structures for 81 cases, VASP's barriers and energies differed from that code's by a mean 0.016 eV in r²SCAN+rVV10 (1.4% of their mean size), by 0.009 eV or less in HSE06-D3(BJ) and RPBE (under 1%), and by 0.031 eV in rev-vdW-DF2 (3%). In the 38 quickest of 64 cases that were repeated whole, r²SCAN+rVV10's values differed by a median 0.013 eV (1%). But three of those searches ended with another path or site, and had values up to fourfold, or 1.5 eV, apart. RPBE has no dispersion term, so can put a state that dispersion binds, as it does a large adsorbed molecule, far too high. The methods' agreement is therefore also counted without it."}, {"for": ["OMe", "OiPr", "iBu"], "about": "Plane-wave PAW DFT on slabs in VASP 6.6.1, with no zero-point terms. A learned potential proposed the structures, r²SCAN+rVV10 converged them, and any other method is a single point on those. This sort of step missed our check against measurements. Against 4 measured apparent activation energies, of silanes with silica's OH and of water with Al–CH₃, with zero-point terms added, r²SCAN+rVV10 was off by 0.27 eV on average (31% of their mean size), and too low in 2. On the same structures the error was 0.26 eV (30%) in HSE06-D3(BJ), 0.28 eV (33%) in rev-vdW-DF2, 0.48 eV (56%) in RPBE. Of 5 differences over 0.3 eV between those cases, r²SCAN+rVV10 had the right sign in 3, and was off by 0.45 eV (55%) on average. One reference was measured in supercritical CO₂, and one is our slope through two measured rates. No barrier of a metal precursor, or on a nitride, was checked. As a rough test of energies, one molecule's ligand exchanges in r²SCAN+rVV10 released this share of a whole cycle's measured heat, which includes the film's condensation: 72% for Al₂O₃. These checks, and any counts of repeated searches, are from calculations in our DFT code, another code. On our DFT code's structures for 81 cases, VASP's barriers and energies differed from that code's by a mean 0.016 eV in r²SCAN+rVV10 (1.4% of their mean size), by 0.009 eV or less in HSE06-D3(BJ) and RPBE (under 1%), and by 0.031 eV in rev-vdW-DF2 (3%). In the 38 quickest of 64 cases that were repeated whole, r²SCAN+rVV10's values differed by a median 0.013 eV (1%). But three of those searches ended with another path or site, and had values up to fourfold, or 1.5 eV, apart. RPBE has no dispersion term, so can put a state that dispersion binds, as it does a large adsorbed molecule, far too high. The methods' agreement is therefore also counted without it. A value “on a cluster” is a hybrid's on the slab, corrected to the named method on a cluster that is cut from it, and so isn't independent of that hybrid's."}], "members": [{"member": "NMe₂", "note": "Its own record lists a doubt. Its step draws two distant sites together, and its energies may be far lower at a closer pair. Its first exchange was kept to paired silanols, and so may be at another site than that exchange's own record has. Its largest rise ends at a product far above its lowest. It lies at whichever site of one amorphous patch its own search chose, so a difference from another member can be that of their sites.", "r²SCAN+rVV10": 0.2, "HSE06-D3(BJ)": 0.24, "rev-vdW-DF2": 0.17, "RPBE": 0.37}, {"member": "OMe", "note": "Its first exchange was kept to paired silanols, and so may be at another site than that exchange's own record has. It lies at whichever site of one amorphous patch its own search chose, so a difference from another member can be that of their sites.", "r²SCAN+rVV10": 0.11, "CCSD(T) on a cluster": 0.23, "HSE06-D3(BJ)": 0.14, "rev-vdW-DF2": 0.08, "RPBE": 0.1, "ωB97M-V on a cluster": 0.23}, {"member": "OiPr", "note": "Its first exchange was kept to paired silanols, and so may be at another site than that exchange's own record has. It lies at whichever site of one amorphous patch its own search chose, so a difference from another member can be that of their sites.", "r²SCAN+rVV10": 0.08, "CCSD(T) on a cluster": 0.19, "HSE06-D3(BJ)": 0.11, "rev-vdW-DF2": 0.06, "RPBE": 0.09, "ωB97M-V on a cluster": 0.19}, {"member": "acac", "note": "Its own record lists a doubt. Its step draws two distant sites together, and its energies may be far lower at a closer pair. Its first exchange was kept to paired silanols, and so may be at another site than that exchange's own record has. It lies at whichever site of one amorphous patch its own search chose, so a difference from another member can be that of their sites.", "r²SCAN+rVV10": 1.36, "HSE06-D3(BJ)": 1.39, "rev-vdW-DF2": 1.28, "RPBE": 1.03}, {"member": "iBu", "note": "Its own record lists a doubt. Its first exchange was kept to paired silanols, and so may be at another site than that exchange's own record has. Its path starts with a bond already parted, so its barrier may be only a later part's. It lies at whichever site of one amorphous patch its own search chose, so a difference from another member can be that of their sites.", "r²SCAN+rVV10": 0.46, "CCSD(T) on a cluster": 0.63, "HSE06-D3(BJ)": 0.56, "rev-vdW-DF2": 0.47, "RPBE": 0.76, "ωB97M-V on a cluster": 0.61}], "agreement": {"margin": 0.03, "all methods but RPBE and CCSD(T) on a cluster and ωB97M-V on a cluster": {"on_each_member's_sign": {"agree": 5, "disagree": 0}, "on_each_pair's_order": {"agree": 9, "disagree": 0, "too_close_to_tell": 1}}, "all methods": {"on_each_member's_sign": {"agree": 5, "disagree": 0}, "on_each_pair's_order": {"agree": 9, "disagree": 0, "too_close_to_tell": 1}}, "HSE06-D3(BJ) against r²SCAN+rVV10": {"on_each_member's_sign": {"agree": 5, "disagree": 0}, "on_each_pair's_order": {"agree": 9, "disagree": 0, "too_close_to_tell": 1}, "mean_difference": 0.046, "mean_absolute_difference_as_percent_of_the_mean_size": 10.4, "mean_absolute_difference_in_changes_between_members_as_percent_of_their_mean_size": 5.2}, "rev-vdW-DF2 against r²SCAN+rVV10": {"on_each_member's_sign": {"agree": 5, "disagree": 0}, "on_each_pair's_order": {"agree": 9, "disagree": 0, "too_close_to_tell": 1}, "mean_difference": -0.03, "mean_absolute_difference_as_percent_of_the_mean_size": 7.7, "mean_absolute_difference_in_changes_between_members_as_percent_of_their_mean_size": 6.5}, "RPBE against r²SCAN+rVV10": {"on_each_member's_sign": {"agree": 5, "disagree": 0}, "on_each_pair's_order": {"agree": 9, "disagree": 0, "too_close_to_tell": 1}, "mean_difference": 0.028, "mean_absolute_difference_as_percent_of_the_mean_size": 37.1, "mean_absolute_difference_in_changes_between_members_as_percent_of_their_mean_size": 49.5}, "CCSD(T) on a cluster against r²SCAN+rVV10": {"on_each_member's_sign": {"agree": 3, "disagree": 0}, "on_each_pair's_order": {"agree": 2, "disagree": 0, "too_close_to_tell": 1}, "mean_difference": 0.133, "mean_absolute_difference_as_percent_of_the_mean_size": 61.5, "mean_absolute_difference_in_changes_between_members_as_percent_of_their_mean_size": 15.8}, "ωB97M-V on a cluster against r²SCAN+rVV10": {"on_each_member's_sign": {"agree": 3, "disagree": 0}, "on_each_pair's_order": {"agree": 2, "disagree": 0, "too_close_to_tell": 1}, "mean_difference": 0.127, "mean_absolute_difference_as_percent_of_the_mean_size": 58.5, "mean_absolute_difference_in_changes_between_members_as_percent_of_their_mean_size": 10.5}}}, {"quantity": "the largest rise on the whole way from the reactants to the products, any desorption included, in eV", "methods_and_checks": [{"for": ["NMe₂", "acac"], "about": "Plane-wave PAW DFT on slabs in VASP 6.6.1, with no zero-point terms. A learned potential proposed the structures, r²SCAN+rVV10 converged them, and any other method is a single point on those. This sort of step missed our check against measurements. Against 4 measured apparent activation energies, of silanes with silica's OH and of water with Al–CH₃, with zero-point terms added, r²SCAN+rVV10 was off by 0.27 eV on average (31% of their mean size), and too low in 2. On the same structures the error was 0.26 eV (30%) in HSE06-D3(BJ), 0.28 eV (33%) in rev-vdW-DF2, 0.48 eV (56%) in RPBE. Of 5 differences over 0.3 eV between those cases, r²SCAN+rVV10 had the right sign in 3, and was off by 0.45 eV (55%) on average. One reference was measured in supercritical CO₂, and one is our slope through two measured rates. No barrier of a metal precursor, or on a nitride, was checked. As a rough test of energies, one molecule's ligand exchanges in r²SCAN+rVV10 released this share of a whole cycle's measured heat, which includes the film's condensation: 72% for Al₂O₃. These checks, and any counts of repeated searches, are from calculations in our DFT code, another code. On our DFT code's structures for 81 cases, VASP's barriers and energies differed from that code's by a mean 0.016 eV in r²SCAN+rVV10 (1.4% of their mean size), by 0.009 eV or less in HSE06-D3(BJ) and RPBE (under 1%), and by 0.031 eV in rev-vdW-DF2 (3%). In the 38 quickest of 64 cases that were repeated whole, r²SCAN+rVV10's values differed by a median 0.013 eV (1%). But three of those searches ended with another path or site, and had values up to fourfold, or 1.5 eV, apart. RPBE has no dispersion term, so can put a state that dispersion binds, as it does a large adsorbed molecule, far too high. The methods' agreement is therefore also counted without it."}, {"for": ["OMe", "OiPr", "iBu"], "about": "Plane-wave PAW DFT on slabs in VASP 6.6.1, with no zero-point terms. A learned potential proposed the structures, r²SCAN+rVV10 converged them, and any other method is a single point on those. This sort of step missed our check against measurements. Against 4 measured apparent activation energies, of silanes with silica's OH and of water with Al–CH₃, with zero-point terms added, r²SCAN+rVV10 was off by 0.27 eV on average (31% of their mean size), and too low in 2. On the same structures the error was 0.26 eV (30%) in HSE06-D3(BJ), 0.28 eV (33%) in rev-vdW-DF2, 0.48 eV (56%) in RPBE. Of 5 differences over 0.3 eV between those cases, r²SCAN+rVV10 had the right sign in 3, and was off by 0.45 eV (55%) on average. One reference was measured in supercritical CO₂, and one is our slope through two measured rates. No barrier of a metal precursor, or on a nitride, was checked. As a rough test of energies, one molecule's ligand exchanges in r²SCAN+rVV10 released this share of a whole cycle's measured heat, which includes the film's condensation: 72% for Al₂O₃. These checks, and any counts of repeated searches, are from calculations in our DFT code, another code. On our DFT code's structures for 81 cases, VASP's barriers and energies differed from that code's by a mean 0.016 eV in r²SCAN+rVV10 (1.4% of their mean size), by 0.009 eV or less in HSE06-D3(BJ) and RPBE (under 1%), and by 0.031 eV in rev-vdW-DF2 (3%). In the 38 quickest of 64 cases that were repeated whole, r²SCAN+rVV10's values differed by a median 0.013 eV (1%). But three of those searches ended with another path or site, and had values up to fourfold, or 1.5 eV, apart. RPBE has no dispersion term, so can put a state that dispersion binds, as it does a large adsorbed molecule, far too high. The methods' agreement is therefore also counted without it. A value “on a cluster” is a hybrid's on the slab, corrected to the named method on a cluster that is cut from it, and so isn't independent of that hybrid's."}], "members": [{"member": "NMe₂", "note": "Its own record lists a doubt. Its step draws two distant sites together, and its energies may be far lower at a closer pair. Its first exchange was kept to paired silanols, and so may be at another site than that exchange's own record has. Its largest rise ends at a product far above its lowest. It lies at whichever site of one amorphous patch its own search chose, so a difference from another member can be that of their sites.", "r²SCAN+rVV10": 1.89, "HSE06-D3(BJ)": 1.86, "rev-vdW-DF2": 1.69, "RPBE": 1.1}, {"member": "OMe", "note": "Its first exchange was kept to paired silanols, and so may be at another site than that exchange's own record has. It lies at whichever site of one amorphous patch its own search chose, so a difference from another member can be that of their sites.", "r²SCAN+rVV10": 1.78, "CCSD(T) on a cluster": 1.7, "HSE06-D3(BJ)": 1.7, "rev-vdW-DF2": 1.64, "RPBE": 1.35, "ωB97M-V on a cluster": 1.67}, {"member": "OiPr", "note": "Its first exchange was kept to paired silanols, and so may be at another site than that exchange's own record has. It lies at whichever site of one amorphous patch its own search chose, so a difference from another member can be that of their sites.", "r²SCAN+rVV10": 1.99, "CCSD(T) on a cluster": 1.89, "HSE06-D3(BJ)": 1.91, "rev-vdW-DF2": 1.83, "RPBE": 1.29, "ωB97M-V on a cluster": 1.88}, {"member": "acac", "note": "Its own record lists a doubt. Its step draws two distant sites together, and its energies may be far lower at a closer pair. Its first exchange was kept to paired silanols, and so may be at another site than that exchange's own record has. It lies at whichever site of one amorphous patch its own search chose, so a difference from another member can be that of their sites.", "r²SCAN+rVV10": 1.91, "HSE06-D3(BJ)": 1.85, "rev-vdW-DF2": 1.68, "RPBE": 1.03}, {"member": "iBu", "note": "Its own record lists a doubt. Its first exchange was kept to paired silanols, and so may be at another site than that exchange's own record has. Its path starts with a bond already parted, so its barrier may be only a later part's. It lies at whichever site of one amorphous patch its own search chose, so a difference from another member can be that of their sites.", "r²SCAN+rVV10": 0.66, "CCSD(T) on a cluster": 0.64, "HSE06-D3(BJ)": 0.69, "rev-vdW-DF2": 0.58, "RPBE": 0.76, "ωB97M-V on a cluster": 0.68}], "agreement": {"margin": 0.03, "all methods but RPBE and CCSD(T) on a cluster and ωB97M-V on a cluster": {"on_each_member's_sign": {"agree": 5, "disagree": 0}, "on_each_pair's_order": {"agree": 9, "disagree": 0, "too_close_to_tell": 1}}, "all methods": {"on_each_member's_sign": {"agree": 5, "disagree": 0}, "on_each_pair's_order": {"agree": 6, "disagree": 3, "too_close_to_tell": 1}}, "HSE06-D3(BJ) against r²SCAN+rVV10": {"on_each_member's_sign": {"agree": 5, "disagree": 0}, "on_each_pair's_order": {"agree": 9, "disagree": 0, "too_close_to_tell": 1}, "mean_difference": -0.044, "mean_absolute_difference_as_percent_of_the_mean_size": 3.4, "mean_absolute_difference_in_changes_between_members_as_percent_of_their_mean_size": 9.7}, "rev-vdW-DF2 against r²SCAN+rVV10": {"on_each_member's_sign": {"agree": 5, "disagree": 0}, "on_each_pair's_order": {"agree": 9, "disagree": 0, "too_close_to_tell": 1}, "mean_difference": -0.162, "mean_absolute_difference_as_percent_of_the_mean_size": 9.8, "mean_absolute_difference_in_changes_between_members_as_percent_of_their_mean_size": 12.9}, "RPBE against r²SCAN+rVV10": {"on_each_member's_sign": {"agree": 5, "disagree": 0}, "on_each_pair's_order": {"agree": 6, "disagree": 3, "too_close_to_tell": 1}, "mean_difference": -0.54, "mean_absolute_difference_as_percent_of_the_mean_size": 35.2, "mean_absolute_difference_in_changes_between_members_as_percent_of_their_mean_size": 83.2}, "CCSD(T) on a cluster against r²SCAN+rVV10": {"on_each_member's_sign": {"agree": 3, "disagree": 0}, "on_each_pair's_order": {"agree": 3, "disagree": 0}, "mean_difference": -0.0667, "mean_absolute_difference_as_percent_of_the_mean_size": 4.5, "mean_absolute_difference_in_changes_between_members_as_percent_of_their_mean_size": 6.0}, "ωB97M-V on a cluster against r²SCAN+rVV10": {"on_each_member's_sign": {"agree": 3, "disagree": 0}, "on_each_pair's_order": {"agree": 3, "disagree": 0}, "mean_difference": -0.0667, "mean_absolute_difference_as_percent_of_the_mean_size": 5.4, "mean_absolute_difference_in_changes_between_members_as_percent_of_their_mean_size": 9.8}}}, {"quantity": "the reaction energy, in eV", "methods_and_checks": [{"for": ["NMe₂", "acac"], "about": "Plane-wave PAW DFT on slabs in VASP 6.6.1, with no zero-point terms. A learned potential proposed the structures, r²SCAN+rVV10 converged them, and any other method is a single point on those. This sort of step missed our check against measurements. Against 4 measured apparent activation energies, of silanes with silica's OH and of water with Al–CH₃, with zero-point terms added, r²SCAN+rVV10 was off by 0.27 eV on average (31% of their mean size), and too low in 2. On the same structures the error was 0.26 eV (30%) in HSE06-D3(BJ), 0.28 eV (33%) in rev-vdW-DF2, 0.48 eV (56%) in RPBE. Of 5 differences over 0.3 eV between those cases, r²SCAN+rVV10 had the right sign in 3, and was off by 0.45 eV (55%) on average. One reference was measured in supercritical CO₂, and one is our slope through two measured rates. No barrier of a metal precursor, or on a nitride, was checked. As a rough test of energies, one molecule's ligand exchanges in r²SCAN+rVV10 released this share of a whole cycle's measured heat, which includes the film's condensation: 72% for Al₂O₃. These checks, and any counts of repeated searches, are from calculations in our DFT code, another code. On our DFT code's structures for 81 cases, VASP's barriers and energies differed from that code's by a mean 0.016 eV in r²SCAN+rVV10 (1.4% of their mean size), by 0.009 eV or less in HSE06-D3(BJ) and RPBE (under 1%), and by 0.031 eV in rev-vdW-DF2 (3%). In the 38 quickest of 64 cases that were repeated whole, r²SCAN+rVV10's values differed by a median 0.013 eV (1%). But three of those searches ended with another path or site, and had values up to fourfold, or 1.5 eV, apart. RPBE has no dispersion term, so can put a state that dispersion binds, as it does a large adsorbed molecule, far too high. The methods' agreement is therefore also counted without it."}, {"for": ["OMe", "OiPr", "iBu"], "about": "Plane-wave PAW DFT on slabs in VASP 6.6.1, with no zero-point terms. A learned potential proposed the structures, r²SCAN+rVV10 converged them, and any other method is a single point on those. This sort of step missed our check against measurements. Against 4 measured apparent activation energies, of silanes with silica's OH and of water with Al–CH₃, with zero-point terms added, r²SCAN+rVV10 was off by 0.27 eV on average (31% of their mean size), and too low in 2. On the same structures the error was 0.26 eV (30%) in HSE06-D3(BJ), 0.28 eV (33%) in rev-vdW-DF2, 0.48 eV (56%) in RPBE. Of 5 differences over 0.3 eV between those cases, r²SCAN+rVV10 had the right sign in 3, and was off by 0.45 eV (55%) on average. One reference was measured in supercritical CO₂, and one is our slope through two measured rates. No barrier of a metal precursor, or on a nitride, was checked. As a rough test of energies, one molecule's ligand exchanges in r²SCAN+rVV10 released this share of a whole cycle's measured heat, which includes the film's condensation: 72% for Al₂O₃. These checks, and any counts of repeated searches, are from calculations in our DFT code, another code. On our DFT code's structures for 81 cases, VASP's barriers and energies differed from that code's by a mean 0.016 eV in r²SCAN+rVV10 (1.4% of their mean size), by 0.009 eV or less in HSE06-D3(BJ) and RPBE (under 1%), and by 0.031 eV in rev-vdW-DF2 (3%). In the 38 quickest of 64 cases that were repeated whole, r²SCAN+rVV10's values differed by a median 0.013 eV (1%). But three of those searches ended with another path or site, and had values up to fourfold, or 1.5 eV, apart. RPBE has no dispersion term, so can put a state that dispersion binds, as it does a large adsorbed molecule, far too high. The methods' agreement is therefore also counted without it. A value “on a cluster” is a hybrid's on the slab, corrected to the named method on a cluster that is cut from it, and so isn't independent of that hybrid's."}], "members": [{"member": "NMe₂", "note": "Its own record lists a doubt. Its step draws two distant sites together, and its energies may be far lower at a closer pair. Its first exchange was kept to paired silanols, and so may be at another site than that exchange's own record has. Its largest rise ends at a product far above its lowest. It lies at whichever site of one amorphous patch its own search chose, so a difference from another member can be that of their sites.", "r²SCAN+rVV10": 0.7, "HSE06-D3(BJ)": 0.59, "rev-vdW-DF2": 0.63, "RPBE": -0.3}, {"member": "OMe", "note": "Its first exchange was kept to paired silanols, and so may be at another site than that exchange's own record has. It lies at whichever site of one amorphous patch its own search chose, so a difference from another member can be that of their sites.", "r²SCAN+rVV10": 1.34, "HSE06-D3(BJ)": 1.36, "rev-vdW-DF2": 1.27, "RPBE": 1.11}, {"member": "OiPr", "note": "Its first exchange was kept to paired silanols, and so may be at another site than that exchange's own record has. It lies at whichever site of one amorphous patch its own search chose, so a difference from another member can be that of their sites.", "r²SCAN+rVV10": 1.46, "HSE06-D3(BJ)": 1.46, "rev-vdW-DF2": 1.38, "RPBE": 0.91}, {"member": "acac", "note": "Its own record lists a doubt. Its step draws two distant sites together, and its energies may be far lower at a closer pair. Its first exchange was kept to paired silanols, and so may be at another site than that exchange's own record has. It lies at whichever site of one amorphous patch its own search chose, so a difference from another member can be that of their sites.", "r²SCAN+rVV10": 1.67, "HSE06-D3(BJ)": 1.69, "rev-vdW-DF2": 1.57, "RPBE": 0.35}, {"member": "iBu", "note": "Its own record lists a doubt. In RPBE another of its products lies lower. Its first exchange was kept to paired silanols, and so may be at another site than that exchange's own record has. Its path starts with a bond already parted, so its barrier may be only a later part's. It lies at whichever site of one amorphous patch its own search chose, so a difference from another member can be that of their sites.", "r²SCAN+rVV10": -0.7, "HSE06-D3(BJ)": -0.67, "rev-vdW-DF2": -0.75, "RPBE": -1.11}], "agreement": {"margin": 0.03, "all methods but RPBE": {"on_each_member's_sign": {"agree": 5, "disagree": 0}, "on_each_pair's_order": {"agree": 10, "disagree": 0}}, "all methods": {"on_each_member's_sign": {"agree": 4, "disagree": 1}, "on_each_pair's_order": {"agree": 7, "disagree": 3}}, "HSE06-D3(BJ) against r²SCAN+rVV10": {"on_each_member's_sign": {"agree": 5, "disagree": 0}, "on_each_pair's_order": {"agree": 10, "disagree": 0}, "mean_difference": -0.008, "mean_absolute_difference_as_percent_of_the_mean_size": 3.1, "mean_absolute_difference_in_changes_between_members_as_percent_of_their_mean_size": 5.5}, "rev-vdW-DF2 against r²SCAN+rVV10": {"on_each_member's_sign": {"agree": 5, "disagree": 0}, "on_each_pair's_order": {"agree": 10, "disagree": 0}, "mean_difference": -0.074, "mean_absolute_difference_as_percent_of_the_mean_size": 6.3, "mean_absolute_difference_in_changes_between_members_as_percent_of_their_mean_size": 2.0}, "RPBE against r²SCAN+rVV10": {"on_each_member's_sign": {"agree": 4, "disagree": 1}, "on_each_pair's_order": {"agree": 7, "disagree": 3}, "mean_difference": -0.702, "mean_absolute_difference_as_percent_of_the_mean_size": 59.8, "mean_absolute_difference_in_changes_between_members_as_percent_of_their_mean_size": 50.4}}}]}